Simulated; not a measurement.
{"formula": "RbAgTeCl6", "space_group": "P312", "property": "spin–orbit splittings at the band edges", "method": {"name": "r²SCAN with spin–orbit coupling", "program": "dft", "known_error": "In our tests on 11 semiconductors with no atom heavier than tellurium, r²SCAN's split-off energies were typically 5% under the measured ones (in Carrier and Wei, arXiv:cond-mat/0403409), while its gaps are usually too narrow, and its spin splittings have had only one test against measurement (Sakano et al., arXiv:1205.3005)."}, "notes": ["The bands, and so the gap, were made self-consistent with spin–orbit coupling, with no atom moved.", "Coordinates of k are in the reciprocal axes of the conventional cell.", "The remaining notes are on the crystal's structure and ground state.", "r²SCAN+rVV10 puts Cu's and Ag's filled d levels too high, so such a compound's gap is typically 1 to 2 eV too narrow, and can close.", "With spin–orbit coupling a gap in r²SCAN+rVV10 is usually too narrow, so it needn't be nearer the real one than the gap without."], "values": {"r²SCAN_gap_without_the_coupling_eV": 2.74, "r²SCAN_gap_with_the_coupling_eV": 2.35, "valence_top_at": "near k = (0, 0, 0.38)", "conduction_bottom_at": "near k = (0.33, 0.33, 0.25)", "valence_spin_splitting_meV": 28, "valence_spin_splitting_coefficient_α_eV_Å": 0.14, "conduction_spin_splitting_meV": 220}, "structure": {"cell": {"a": 6.955, "c": 6.806}, "sites": [["Rb", "1a", 0, 0, 0], ["Ag", "1d", "1/3", "2/3", 0.5], ["Te", "1f", "2/3", "1/3", 0.5], ["Cl", "6l", 0.3825, 0.0191, 0.7176]], "relaxed_in": "r²SCAN+rVV10", "starting_structure": "a calculated one from the Alexandria database"}, "ground_state": {"method": "r²SCAN+rVV10", "program": "dft", "energy_above_hull_meV_per_atom": 55, "magnetic_order": "none"}, "notes_on_the_results": {"notes": ["Without the coupling, neither edge is a threefold level that lies clear of the other bands, so no split-off energy is given.", "Spins at the valence edge: the band's two branches lie 28 meV apart. The edge lies 0.115 Å⁻¹ from A, where time reversal makes them meet, and 8.9 meV higher than the band there. Near A they part by 2αk, with a linear coefficient α of 0.14 eV Å along [0 0 1] and next to nothing across it. The spins keep mostly to one axis, along [0 0 1]. Their component along it makes up 100% of their squared length, with each direction of k weighted by its splitting squared. But the spin–orbit field that splits the branches keeps less to one axis than the spins do, since they follow it more fully along some axes than along others. The field's share, which is the largest α² over the sum of α² along α's three principal axes, is 94%, and counts as the overall share. Rashba's pattern makes up 0% of the spins' squared length, with the same weights.", "Spins at the conduction edge: the band's two branches lie 217 meV apart, with their spins along [0 0 1]. The edge is a valley away from the k-points at which time reversal makes them meet, so it has no linear coefficient. Of such points the band comes nearest to the edge at A, 87 meV higher, near which its branches part by 2αk, with α of 0.19 eV Å across [0 0 1] and 0.16 along it."]}, "run_times": {"this_property": ["r²SCAN single point, 2 runs (9 atoms): 6 s (4×4×4 k-mesh) and 7 s (150 k-points) on 4 vCPUs (AMD EPYC).", "r²SCAN single point with band energies, 3 runs (9 atoms, 4×4×4 k-mesh): from 8 s (bands at 6 k-points) to 15 s (bands at 35 k-points) on 4 vCPUs (AMD EPYC), summing to 33 s.", "r²SCAN+SOC single point with band energies (9 atoms, 4×4×4 k-mesh, with a search for the band edges over many further k-points): 15 s on 16 vCPUs (AMD EPYC).", "Together these used 7.1 vCPU-minutes."]}}